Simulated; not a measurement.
{"formula": "Mo2PdPt3", "space_group": "Pmm2", "property": "Bader charges", "method": {"name": "r²SCAN, with Bader's analysis of the density", "program": "our DFT code", "known_error": "In our tests on over 100 crystals, our DFT code's and VASP's mean charges of an element differed by 0.01 e in the median, and by about 0.3 e at most, in perchlorates, where our DFT code's match a calculation with all the electrons."}, "notes": ["Sites are numbered by element in the order of the structure's list, and are given only where an element's atoms differ by 0.05 e or more.", "A Bader charge is not an oxidation state: in a salt it's usually smaller, and in an alloy it also counts how the atoms share the space.", "Our own script averages the atoms' charges, and gives any maximum of the density on a bond between two like atoms of a non-metal or metalloid to those atoms.", "Electrons between the atoms, as in an electride, count as an atom's unless the density has a maximum there.", "The values leave out spin–orbit coupling."], "structure": {"cell": {"a": 2.759, "b": 3.946, "c": 8.283}, "sites": [["Mo", "1a", 0, 0, 0], ["Mo", "1d", 0.5, 0.5, 0.4989], ["Pd", "1a", 0, 0, 0.6656], ["Pt", "1a", 0, 0, 0.3396], ["Pt", "1d", 0.5, 0.5, 0.1627], ["Pt", "1d", 0.5, 0.5, 0.8335]], "relaxed_in": "r²SCAN", "starting_structure": "a calculated one from the Open Quantum Materials Database"}, "values": {"mean_charges_e": {"Mo": 1.04, "Pd": -0.3, "Pt": -0.59}, "charges_of_unlike_sites_e": {"Mo1": 1.07, "Mo2": 1.01, "Pt1": -0.59, "Pt2": -0.56, "Pt3": -0.64}, "mean_basin_volumes_Å3": {"Mo": 12.8, "Pd": 14.7, "Pt": 16.6}}, "ground_state": {"method": "r²SCAN", "program": "our DFT code", "energy_above_hull_meV_per_atom": 0, "magnetic_order": "none"}, "run_times": {"this_property": ["Our DFT code, r²SCAN single point with Bader charges (6 atoms, 936 k-points): 37 s on 4 vCPUs (AMD EPYC)."]}}